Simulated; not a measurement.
{"formula": "TlAgTe2", "space_group": "I-4m2", "property": "relaxed structure and ground state", "method": {"name": "PBE", "program": "dft", "in_general": "The crystal is relaxed with density functional theory in a plane-wave PAW code, using PBE, a GGA functional, with spin. DFT starts from a learned potential's guess (PET-MAD or PET-OMat) where that lies near the starting structure, and from the starting structure too where the guess goes far. A few collinear magnetic orders are tried wherever a moment survives, and the relaxation keeps the starting symmetry unless such an order lowers it. All this is at 0 K, for perfectly ordered crystals, without zero-point energy, spin–orbit coupling, a Hubbard U or long-range dispersion forces."}, "caution": "Some of these results are doubtful; see the notes after them.", "structure": {"cell": {"a": 3.569, "c": 19.02}, "sites": [["Tl", "2a", 0, 0, 0], ["Ag", "2c", 0, 0.5, 0.25], ["Te", "4e", 0, 0, 0.365]], "relaxed_in": "PBE", "starting_structure": "a calculated one from the Materials Project", "before_relaxation": {"space_group": "I-4m2", "cell": {"a": 3.569, "c": 19.01}, "sites": [["Tl", "2a", 0, 0, 0], ["Ag", "2c", 0, 0.5, 0.25], ["Te", "4e", 0, 0, 0.3653]]}}, "values": {"volume_Å3_per_atom": 30.28, "density_g_per_cm3": 7.78, "formation_energy_eV_per_atom": -0.033, "band_gap_eV": 0.0, "magnetic_order": "none"}, "notes_on_the_results": {"notes": ["Relaxed TlAgTe₂: space group I-4m2, 4 atoms in the primitive cell, 30.28 Å³ per atom, 7.78 g/cm³", "Neighbours: Tl has 4 Tl at 3.57 Å and 8 Te at 3.60 Å. Ag has 4 Te at 2.82 Å and 4 Ag at 3.57 Å. Te has 2 Ag at 2.82 Å (78° apart) and 4 Tl at 3.60 Å.", "Formation energy: −0.033 eV per atom, from hcp Tl (space group P6_3/mmc), fcc Ag (space group Fm-3m) and trigonal Te (space group P3_121).", "Magnetism: no moments. No lower state came from starting with parallel spins.", "Band gap (PBE): none, so it is a metal. The density of states at the Fermi level, averaged over about 0.1 eV, is 0.38 per eV per atom."], "on_the_method": {"caveats": ["This structure dates from 1964 and is doubtful: its published cell changes greatly when it is relaxed."]}}, "run_times": {"this_calculation": ["The learned potential PET-MAD, first guess at the structure, which DFT may not use (4 atoms): 10 s on 4 vCPUs (AMD EPYC).", "PBE single point, 4 runs (4 atoms): from 2 s (256 k-points, light settings) to 17 s (256 k-points, spin-polarised, light settings) on 4 vCPUs, summing to 26 s.", "PBE relaxation (4 atoms, 324 k-points, 9 steps): 26 s on 4 vCPUs (AMD EPYC).", "PBE relaxation (4 atoms, 2,048 k-points, 6 steps): 29 s on 16 vCPUs (AMD EPYC).", "PBE single point with band energies (4 atoms, 400 k-points, bands at 184 k-points): 26 s on 4 vCPUs (Intel Xeon).", "Together these used 14 vCPU-minutes."]}}